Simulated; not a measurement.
{"formula": "KUO(PO4)", "space_group": "C2/c", "property": "effective masses", "method": {"name": "r²SCAN+U without spin–orbit coupling or phonons, as the bare bands' conductivity masses, averaged over each edge's carriers at 300 K", "program": "The DFT code and BoltzTraP2 26.3.1"}, "notes": ["A carrier's mass is the harmonic mean over directions.", "The distance to the next band is the least at one k-point, among the states within 0.1 eV of the edge.", "The moments are held in their order, which a real crystal may have lost at 300 K. Another order, even of nearly the same energy, can halve or double a heavy mass.", "Values are capped at 50 mₑ. A heavier mass is only rough, and the interpolation's noise can make it far too light.", "These masses can depend strongly on the U, and with the same U two codes differed by a quarter in one of our tests. Real carriers in such a crystal may hop as small polarons, which are left out.", "In reality an actinide's 5f bands are much changed by spin–orbit coupling and by correlation, which are left out, so the figures for any edge that is made of them are only a rough guide.", "Coordinates of k are in the reciprocal axes of the conventional cell.", "The remaining notes are on the crystal's structure and ground state.", "The ground state's moments on uranium are the spins alone, without the orbital moments that spin–orbit coupling brings. The real moments on uranium, and their order, may be quite different, or they may vanish.", "In our tests on UO₂, CeO₂ and CeF₃, the gap in r²SCAN+U was about 1 to 3 eV too narrow (against the measured gaps in Chen and Kaltsoyannis, J. Phys. Chem. C 126, 11426, 2022; Lukens et al., Chemical Science, 2023; and Itoh et al., Journal of Luminescence, 2009).", "With spin–orbit coupling a gap in r²SCAN+U is usually too narrow, so it needn't be nearer the real one than the gap without.", "r²SCAN+U can choose the wrong magnetic order, or give one to a crystal that really has none."], "caution": "Some of these results are doubtful; see the notes after them.", "values": {"electron_mass_mₑ": 6.9, "electron_masses_by_direction_mₑ": {"along c": 2.6, "along b": 27, "normal to the bc plane": "over 50"}, "electron_density_of_states_mass_mₑ": 9.7, "effective_density_of_conduction_states_at_300_K_per_cm3": 7.6e+20, "conduction_bottom_at": "Γ", "distance_to_the_next_conduction_band_of_its_spin_eV": 0.0, "hole_mass_mₑ": "over 50", "hole_masses_by_direction_mₑ": {"along b": 27, "along a": 48, "normal to the ab plane": "over 50"}, "hole_density_of_states_mass_mₑ": 24, "effective_density_of_valence_states_at_300_K_per_cm3": 3e+21, "valence_top_at": "zone-boundary point k = (0.5, 0.5, 0)", "distance_to_the_next_valence_band_of_its_spin_eV": 0.1}, "structure": {"cell": {"a": 7.229, "b": 9.626, "c": 7.91, "beta": 114.01}, "sites": [["K", "4e", 0, 0.3395, 0.25], ["U", "4a", 0, 0, 0], ["P", "4e", 0, 0.6845, 0.25], ["O", "4e", 0, 0.074, 0.25], ["O", "8f", 0.0861, 0.2224, 0.6389], ["O", "8f", 0.1678, 0.4104, 0.8849]], "relaxed_in": "r²SCAN+U (U = 1 eV on uranium)", "starting_structure": "a calculated one from the Alexandria database"}, "ground_state": {"method": "r²SCAN+U", "program": "dft", "energy_above_hull_meV_per_atom": 39, "magnetic_order": "antiferromagnetic"}, "notes_on_the_results": {"notes": ["Electrons, whose edge lies at Γ: 2.64 mₑ along c, 26.8 along b and 54 normal to the bc plane, with a harmonic mean of 6.90. Their density-of-states mass, with all bands and valleys, is 9.68 mₑ. At the edge's own wavevector, the next band of its spin lies 0.09 eV higher. Among the states within 0.1 eV of the edge, that vertical distance falls to zero.", "The valence band comes within 0.02 eV of its top at Γ too.", "Holes, whose edge lies at the zone-boundary point k = (0.5, 0.5, 0): 26.9 mₑ along b, 48.1 along a and 2300 normal to the ab plane, with a harmonic mean of 51. Their band comes within 0.02 eV of that edge at Γ, where the gap counts as direct. Their density-of-states mass, with all bands and valleys, is 24.5 mₑ. At the edge's own wavevector, the next band of its spin lies 0.20 eV lower. Among the states within 0.1 eV of the edge, that vertical distance falls to about 0.10 eV."], "on_the_method": {"known_error": "We have no test on magnets or on bands as narrow as its electrons' and holes', whose masses depend strongly on the functional and the U, and whose real carriers often hop as small polarons."}}, "run_times": {"this_property": ["r²SCAN+U single point with band energies, 4 runs (16 atoms, 180 k-points, spin-polarised): from 2.0 min (bands at 123 k-points) to 4.3 min (bands at 320 k-points) on 16 vCPUs (Intel Xeon), summing to 11 min.", "BoltzTraP2, band interpolation and Boltzmann transport (16 atoms, 10 bands, 386 irreducible k-points): 6 s on 4 vCPUs (AMD EPYC).", "Together these used 3.0 vCPU-hours."]}}